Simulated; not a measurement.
{"formula": "Sc4GaC2Bi", "space_group": "P-6m2", "property": "plasma frequency and Fermi velocity", "method": {"name": "r²SCAN", "program": "The DFT code and BoltzTraP2 26.3.1", "known_error": "In our tests on 28 metals, its plasma frequencies missed the measured ones by 13% in the median and were mostly too high, most of all in the magnets Fe and FeSn, at 1.7 and 2.6 times the measured."}, "notes": ["BoltzTraP2 interpolated the bands from 700 irreducible k-points. The sums over the Fermi surface are at 300 K, without spin–orbit coupling. The plasma frequency is Drude's, unscreened. All electrons are taken to have one mean free path λ, which isn't calculated. Correlations that make electrons heavier are left out."], "structure": {"cell": {"a": 3.388, "c": 14.491}, "sites": [["Sc", "2g", 0, 0, 0.3245], ["Sc", "2h", "1/3", "2/3", 0.1573], ["Ga", "1a", 0, 0, 0], ["C", "2i", "2/3", "1/3", 0.2468], ["Bi", "1d", "1/3", "2/3", 0.5]], "relaxed_in": "r²SCAN", "starting_structure": "a calculated one from the Open Quantum Materials Database"}, "values": {"plasma_frequency_eV": 4.37, "rms_fermi_velocity_1e5_m_per_s": 6.8, "resistivity_times_mean_free_path_1e-16_ohm_m2": 21.6, "lowest_plasma_frequency_eV": 0.51, "highest_plasma_frequency_eV": 5.33, "resistivity_times_mean_free_path_along_best_axis_1e-16_ohm_m2": 14.6, "resistivity_times_mean_free_path_along_worst_axis_1e-16_ohm_m2": 446}, "ground_state": {"method": "r²SCAN", "program": "dft", "energy_above_hull_meV_per_atom": 26, "magnetic_order": "none"}, "notes_on_the_results": {"notes": ["The plasma frequency is 5.33 eV in the ab plane and 0.51 along c, with a root mean square of 4.37. On their own k-mesh, these sums have 0.28 states per eV and atom at the Fermi level.", "The resistivity times λ is 14.6 × 10⁻¹⁶ Ω m² in the ab plane and 446 along c, with a harmonic mean of 21.6."]}, "run_times": {"this_property": ["r²SCAN single point with band energies, 2 runs (8 atoms, 432 k-points): 19 s (bands at 72 k-points) and 24 s (bands at 120 k-points) on 4 vCPUs (AMD EPYC).", "r²SCAN single point with band energies, 5 runs (8 atoms, 432 k-points): from 11 s (bands at 300 k-points) to 19 s (bands at 320 k-points) on 16 vCPUs (AMD EPYC), summing to 81 s.", "BoltzTraP2, band interpolation and Boltzmann transport, 4 runs (8 atoms, 4 bands): from 6 s (72 irreducible k-points) to 11 s (700 irreducible k-points) on 4 vCPUs (AMD EPYC), summing to 32 s.", "Together these used 27 vCPU-minutes."]}}